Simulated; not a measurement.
{"formula": "Sr4GaON3", "space_group": "Pbca", "property": "elastic stiffness", "method": {"name": "r²SCAN, from the stresses under strains of about 1% with the atoms relaxed, at 0 K", "program": "dft", "known_error": "In our tests of r²SCAN on semiconductors and insulators without moments, the bulk modulus was typically 6% from the measured one (167 crystals), and the shear modulus 4%, mostly too high (57)."}, "notes": ["The constants are the independent ones, in Voigt's notation, with x along a and y in the plane of a and b.", "The first three moduli are a polycrystal's, as Hill's means of Reuss's and Voigt's bounds, and they give the sound speeds and the Debye temperature. The hydrostatic bulk modulus is a single crystal's, in the limit of zero pressure. The minimum conductivity is Cahill's estimate of what vibrations alone would carry in the same solid fully disordered, at high temperature, and isn't the crystal's.", "An elastically stable crystal can still have unstable vibrations.", "The remaining notes are on the crystal's structure and ground state.", "The gap in r²SCAN is typically 20 to 30% too narrow, by our tests."], "values": {"bulk_modulus_GPa": 70.2, "shear_modulus_GPa": 40.0, "young_modulus_GPa": 101, "poisson_ratio": 0.26, "elastically_stable": true, "elastic_constants_GPa": {"C11": 100, "C12": 46.1, "C13": 44.8, "C22": 127, "C23": 49.6, "C33": 128, "C44": 49.0, "C55": 62.0, "C66": 26.5}, "density_g_per_cm3": 4.98, "hydrostatic_bulk_modulus_GPa": 69.6, "bulk_modulus_bounds_GPa": [69.6, 70.7], "shear_modulus_bounds_GPa": [38.1, 41.8], "universal_anisotropy_index": 0.5, "bulk_over_shear_modulus": 1.75, "young_moduli_along_x_y_z_GPa": [76.9, 97.8, 101], "linear_compressibilities_along_x_y_z_per_TPa": [6.34, 4.01, 4.03], "longitudinal_sound_speed_km_per_s": 4.98, "transverse_sound_speed_km_per_s": 2.83, "mean_sound_speed_km_per_s": 3.15, "debye_temperature_K": 360, "minimum_lattice_thermal_conductivity_W_per_m_K": 0.87}, "measured": ["Measured: density 4.764 g/cm³ (orthorhombic, single crystal, 150 K, calculated from X-ray cell)."], "structure": {"cell": {"a": 7.317, "b": 23.614, "c": 7.379}, "sites": [["Sr", "8c", 0.0439, 0.063, 0.1424], ["Sr", "8c", 0.0302, 0.7563, 0.7407], ["Sr", "8c", 0.1161, 0.5579, 0.8496], ["Sr", "8c", 0.2171, 0.1444, 0.5147], ["Ga", "8c", 0.2243, 0.1709, -0.0076], ["O", "8c", 0.254, 0.0259, 0.5263], ["N", "8c", 0.0702, 0.1253, 0.8468], ["N", "8c", 0.1225, 0.6277, 0.1491], ["N", "8c", 0.2217, 0.2497, 0.4987]], "relaxed_in": "r²SCAN", "starting_structure": "a measured one from the Crystallography Open Database"}, "ground_state": {"method": "r²SCAN", "program": "dft", "energy_above_hull_meV_per_atom": 65, "magnetic_order": "none"}, "run_times": {"this_property": ["r²SCAN relaxation in a fixed cell for the elastic constants, 7 runs (72 atoms, 18 k-points): from 26 s (3 steps) to 2.3 min (5 steps) on 16 vCPUs, summing to 6.6 min."]}}